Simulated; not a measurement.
{"material": "amorphous Ga₀.₉Zr₀.₁O₁.₅₅ on monolayer WS₂", "family": "amorphous insulators on monolayer channels", "design": {"channel": "WS2", "host": "Ga", "guest": "Zr", "share": 0.1, "nitrogen": 0}, "what": "one periodic stack of amorphous Ga₀.₉Zr₀.₁O₁.₅₅ and monolayer WS₂, with two interfaces", "formula": "Ga46W12Zr5H8O83S24", "method": "A stack is periodic, with one perfect trigonal prismatic sheet of 12 formula units between the two faces of a film of the insulator. The film was melted and quenched alone by the learned potential PET-MAD, with every mass set to 25 u, and four hydrogens on each face, which extra anions balance (two H₂O in an oxide). Restraints kept it within 21 Å, the anions apart, and each hydrogen on an anion near its face. That potential, with D3's dispersion, laid the sheet on the film and set the stack's height. Then r²SCAN+rVV10 relaxed its atoms for up to about eight steps at Γ, and r²SCAN at one other k-point lined up the sheet and the film's middle by the potentials at their atoms. The insulator's edges are medians over 6 cells of the glass alone, which PET-MAD quenched and r²SCAN relaxed. They are from PBE0 with 1/ε∞ of exact exchange, in one snapshot of PET-MAD's zero-point and 300 K vibrations. The sheet is cut from the 2H crystal, as r²SCAN+rVV10 relaxes that. Its edges are the free sheet's in HSE06, each moved as spin–orbit coupling moves r²SCAN's. The code is our DFT code, but for the crystal, the spin–orbit shifts and the glass's ε∞, which are VASP's.", "check_against_measurements": {"summary": "This method failed its check, against 20 barriers for holes by photoemission on MoS₂ and WS₂ of one or more layers. A change of insulator was 1.31 eV off (root mean square), where 0.5 was allowed and predicting no change gives 1.28. The values were 1.0 eV off, and the worst, one each of TiO₂ and ZnO, 2.5 eV. Three changes of channel on silica were 0.95 eV off, against 0.57. Six conduction edges by internal photoemission were from 0.4 eV too low to 1.4 eV too high. These figures are from before hydrogen was tethered to the anions in the melt. The channel's gap, which the barrier for electrons subtracts, is unchecked, as are the density, the permittivity and the bonds.", "properties": {}}, "caveats": ["The barriers rest on the dipoles of the film's faces, which the potential and the assumed amount of hydrogen set, and the standard errors leave that out. The potential feels no long-range field, and nothing keeps a film unpolarised. So a stack's barriers are for the film's middle, between faces whose own can differ by 2 eV. An insulator that is grown on a sheet may meet it quite differently, and its screening of the sheet's gap isn't included.", "A stack has a gap if r²SCAN gives it over 0.3 eV at its one k-point. The others are averaged in, and the mean is unsound if they are the majority.", "By our own rule, a cell is partly crystallised if its cations' strongest Bragg peak is over half a perfect crystal's. Glassy ones have 0.15 to 0.4 of it, and some lie between.", "The hybrid's gaps of these glasses can miss those of real films by about 2 eV either way. Silica's is 9.9 eV against a measured 8.9 (Afanas'ev and Stesmans, 2000).", "The quick quench leaves defects in some films, such as molecules of water, or silicon with under four anions."], "this_stack": {"electron_barrier_ev": 0.226, "hole_barrier_ev": 2.607, "r2scan_gap_at_one_k_point_ev": 2.152}, "mean_of_all_stacks": {"electron_barrier_ev": -0.029, "hole_barrier_ev": 2.863, "percent_with_a_gap": 100.0}, "partly_crystallised": false, "strongest_bragg_peak_of_the_cations": 0.248, "closest_pair_across_without_hydrogen": {"atoms": "S–O", "angstrom": 2.96}, "hydrogens_on_no_anion": 0, "oxygens_with_two_or_more_hydrogens": 1, "quench_ps": 15.0, "structure_from_learned_potential": {"lattice_angstrom": [[10.97, 0.0, 0.0], [-5.485, 9.5, 0.0], [0.0, 0.0, 26.078]], "sites_fractional": [["W", 0.1404, 0.6492, 0.0513], ["S", 0.8069, 0.3169, 0.9924], ["S", 0.8077, 0.3176, 0.112], ["W", 0.3071, 0.9833, 0.0522], ["S", 0.9732, 0.6503, 0.9925], ["S", 0.974, 0.6501, 0.1117], ["W", 0.1404, 0.1504, 0.0527], ["S", 0.8081, 0.8183, 0.9926], ["S", 0.8072, 0.8164, 0.1122], ["W", 0.3068, 0.4833, 0.0521], ["S", 0.973, 0.1496, 0.9935], ["S", 0.974, 0.1507, 0.1128], ["W", 0.4735, 0.8164, 0.0519], ["S", 0.1403, 0.4823, 0.9918], ["S", 0.1407, 0.4844, 0.1119], ["W", 0.4738, 0.3172, 0.0525], ["S", 0.1406, 0.9843, 0.9927], ["S", 0.1412, 0.9836, 0.1123], ["W", 0.6406, 0.6508, 0.0519], ["S", 0.3068, 0.316, 0.9926], ["S", 0.3076, 0.3175, 0.1123], ["W", 0.8072, 0.9837, 0.0529], ["S", 0.474, 0.6503, 0.9922], ["S", 0.4741, 0.6506, 0.112], ["W", 0.6409, 0.1509, 0.0525], ["S", 0.3079, 0.8178, 0.9918], ["S", 0.3059, 0.815, 0.1108], ["W", 0.8068, 0.4832, 0.0524], ["S", 0.4742, 0.1507, 0.9927], ["S", 0.4739, 0.1507, 0.1122], ["W", 0.9742, 0.8174, 0.0523], ["S", 0.6398, 0.483, 0.9925], ["S", 0.6406, 0.4856, 0.1116], ["W", 0.9741, 0.3171, 0.0523], ["S", 0.6415, 0.9844, 0.9928], ["S", 0.6393, 0.9834, 0.1122], ["Ga", 0.4732, 0.5408, 0.4712], ["O", 0.9669, 0.503, 0.7172], ["Zr", 0.56, 0.1905, 0.4527], ["Ga", 0.9596, 0.8069, 0.4519], ["O", 0.7403, 0.3335, 0.4058], ["Ga", 0.173, 0.7647, 0.3682], ["O", 0.1073, 0.663, 0.7907], ["Ga", 0.322, 0.8162, 0.2712], ["O", 0.6907, 0.3212, 0.5141], ["Ga", 0.6028, 0.8887, 0.4806], ["Ga", 0.1581, 0.6816, 0.7167], ["O", 0.7692, 0.7577, 0.3132], ["O", 0.8894, 0.3179, 0.3105], ["O", 0.9077, 0.2267, 0.573], ["O", 0.4518, 0.3057, 0.7203], ["Ga", 0.8408, 0.0229, 0.5741], ["O", 0.3468, 0.7586, 0.3815], ["O", 0.7731, 0.8068, 0.7229], ["Ga", 0.1856, 0.4284, 0.5051], ["Ga", 0.3898, 0.1362, 0.3316], ["O", 0.4212, 0.7843, 0.6324], ["O", 0.9171, 0.2179, 0.4079], ["O", 0.5107, 0.0965, 0.6866], ["Ga", 0.9264, 0.3944, 0.4207], ["O", 0.8883, 0.4871, 0.5793], ["O", 0.7018, 0.4869, 0.6889], ["O", 0.6145, 0.5182, 0.571], ["O", 0.859, 0.7274, 0.633], ["Ga", 0.4624, 0.7205, 0.6934], ["Ga", 0.6752, 0.6795, 0.6118], ["O", 0.3623, 0.949, 0.326], ["O", 0.4842, 0.5999, 0.3493], ["O", 0.0953, 0.2211, 0.5016], ["Ga", 0.0074, 0.5718, 0.5246], ["Zr", 0.8964, 0.5574, 0.6535], ["O", 0.3043, 0.9386, 0.6002], ["Ga", 0.4288, 0.1101, 0.5687], ["O", 0.1573, 0.6748, 0.2977], ["O", 0.8491, 0.3998, 0.8357], ["O", 0.5456, 0.2798, 0.3], ["O", 0.1768, 0.4357, 0.3426], ["O", 0.1794, 0.7317, 0.5304], ["Ga", 0.7047, 0.4998, 0.5116], ["Ga", 0.0201, 0.2337, 0.7347], ["O", 0.8108, 0.1416, 0.7393], ["O", 0.4739, 0.8379, 0.5306], ["O", 0.8142, 0.9685, 0.8219], ["O", 0.426, 0.7194, 0.2596], ["Ga", 0.2751, 0.4751, 0.7581], ["Ga", 0.9481, 0.113, 0.4561], ["O", 0.0232, 0.4455, 0.4811], ["O", 0.0469, 0.8296, 0.3374], ["Ga", 0.7553, 0.9506, 0.7539], ["O", 0.5653, 0.4122, 0.8098], ["O", 0.5042, 0.1128, 0.7976], ["Ga", 0.6661, 0.7452, 0.3778], ["O", 0.3995, 0.0451, 0.499], ["O", 0.992, 0.2807, 0.6692], ["O", 0.9905, 0.0481, 0.743], ["O", 0.2952, 0.4906, 0.4427], ["O", 0.461, 0.2594, 0.6204], ["O", 0.5948, 0.5752, 0.2472], ["O", 0.9847, 0.1138, 0.3185], ["Ga", 0.7168, 0.3099, 0.3337], ["O", 0.1935, 0.0525, 0.6751], ["O", 0.0424, 0.1423, 0.8859], ["O", 0.1173, 0.6792, 0.644], ["O", 0.3627, 0.9153, 0.2131], ["O", 0.2235, 0.1407, 0.3299], ["O", 0.58, 0.7268, 0.4457], ["O", 0.5771, 0.0143, 0.4365], ["O", 0.253, 0.3292, 0.6199], ["O", 0.0148, 0.8576, 0.839], ["Ga", 0.1697, 0.2755, 0.3097], ["Ga", 0.9966, 0.7453, 0.7857], ["O", 0.7973, 0.007, 0.4996], ["O", 0.7331, 0.01, 0.6371], ["O", 0.6535, 0.1126, 0.3323], ["O", 0.8887, 0.6341, 0.4943], ["Ga", 0.7405, 0.4762, 0.8328], ["O", 0.2543, 0.1567, 0.8108], ["Ga", 0.2927, 0.2487, 0.6769], ["Ga", 0.7929, 0.1756, 0.6708], ["Ga", 0.3236, 0.5796, 0.3819], ["O", 0.8075, 0.7035, 0.405], ["Ga", 0.3153, 0.982, 0.668], ["O", 0.6909, 0.8271, 0.5745], ["O", 0.2145, 0.3079, 0.7255], ["Ga", 0.4836, 0.993, 0.7484], ["O", 0.5515, 0.6247, 0.6683], ["Ga", 0.4106, 0.375, 0.5754], ["O", 0.0891, 0.3794, 0.7865], ["O", 0.6863, 0.9205, 0.3646], ["Ga", 0.2572, 0.7309, 0.5939], ["O", 0.5608, 0.8773, 0.7385], ["Ga", 0.5822, 0.2911, 0.6748], ["Zr", 0.9678, 0.9085, 0.6787], ["O", 0.2934, 0.3804, 0.2611], ["Zr", 0.0554, 0.0496, 0.8232], ["Ga", 0.4344, 0.2306, 0.7892], ["Ga", 0.8657, 0.6716, 0.3412], ["Ga", 0.5239, 0.9452, 0.369], ["Ga", 0.7685, 0.2798, 0.5717], ["O", 0.1374, 0.8226, 0.4311], ["O", 0.564, 0.442, 0.4639], ["Ga", 0.0477, 0.4883, 0.3185], ["O", 0.6939, 0.3782, 0.2028], ["Ga", 0.0454, 0.9964, 0.3516], ["O", 0.3713, 0.4842, 0.5315], ["O", 0.5979, 0.1038, 0.5765], ["Ga", 0.0879, 0.3434, 0.6094], ["Ga", 0.9824, 0.4672, 0.7874], ["Ga", 0.5674, 0.9143, 0.5915], ["O", 0.1551, 0.5032, 0.5695], ["O", 0.0194, 0.5602, 0.3801], ["O", 0.0772, 0.9292, 0.5078], ["O", 0.3001, 0.871, 0.7228], ["O", 0.7903, 0.5036, 0.3079], ["O", 0.4359, 0.1636, 0.3983], ["O", 0.8099, 0.6225, 0.8885], ["O", 0.8046, 0.6244, 0.786], ["Zr", 0.6299, 0.5777, 0.7404], ["Ga", 0.1295, 0.095, 0.543], ["Ga", 0.4375, 0.5509, 0.279], ["Ga", 0.8269, 0.1209, 0.3451], ["O", 0.3204, 0.1957, 0.5432], ["O", 0.9812, 0.9844, 0.4186], ["O", 0.755, 0.3115, 0.6467], ["O", 0.4623, 0.5788, 0.7688], ["Ga", 0.2262, 0.8932, 0.4936], ["O", 0.2758, 0.6045, 0.7126], ["O", 0.0044, 0.0333, 0.599], ["O", 0.0217, 0.7868, 0.7159], ["Ga", 0.6418, 0.442, 0.2574], ["H", 0.3677, 0.0047, 0.2177], ["H", 0.4888, 0.7644, 0.231], ["H", 0.7089, 0.7038, 0.2835], ["H", 0.7087, 0.3025, 0.2133], ["H", 0.8783, 0.7156, 0.8728], ["H", 0.1167, 0.2269, 0.9014], ["H", 0.8602, 0.6088, 0.9166], ["H", 0.7821, 0.0174, 0.8438]]}, "structure_after_r2scan": {"lattice_angstrom": [[10.97, 0.0, 0.0], [-5.485, 9.5, 0.0], [0.0, 0.0, 26.078]], "sites_fractional": [["W", 0.0702, 0.5802, 0.0523], ["S", 0.7356, 0.2466, 0.9922], ["S", 0.7359, 0.2465, 0.1123], ["W", 0.2357, 0.9134, 0.0525], ["S", 0.9027, 0.5801, 0.9933], ["S", 0.9029, 0.5802, 0.1124], ["W", 0.0691, 0.0803, 0.0525], ["S", 0.7357, 0.748, 0.9928], ["S", 0.7358, 0.7468, 0.1131], ["W", 0.2359, 0.4136, 0.0526], ["S", 0.9016, 0.0793, 0.9925], ["S", 0.9029, 0.0808, 0.1129], ["W", 0.4023, 0.7469, 0.0527], ["S", 0.0695, 0.413, 0.9921], ["S", 0.0691, 0.4135, 0.1127], ["W", 0.4028, 0.2477, 0.0522], ["S", 0.0691, 0.9138, 0.9923], ["S", 0.0696, 0.914, 0.1129], ["W", 0.5692, 0.5804, 0.0527], ["S", 0.2357, 0.2471, 0.9924], ["S", 0.2362, 0.247, 0.1127], ["W", 0.7357, 0.9138, 0.053], ["S", 0.4026, 0.5804, 0.9925], ["S", 0.4025, 0.5803, 0.113], ["W", 0.5692, 0.0801, 0.0525], ["S", 0.2364, 0.7473, 0.9922], ["S", 0.2349, 0.746, 0.1126], ["W", 0.7349, 0.4129, 0.0527], ["S", 0.4024, 0.0802, 0.9922], ["S", 0.4027, 0.0816, 0.1122], ["W", 0.9027, 0.7478, 0.0528], ["S", 0.5695, 0.4144, 0.992], ["S", 0.5687, 0.4137, 0.1126], ["W", 0.9025, 0.2466, 0.0523], ["S", 0.5693, 0.9134, 0.9925], ["S", 0.5688, 0.9136, 0.113], ["Ga", 0.4934, 0.5579, 0.4715], ["O", 0.9839, 0.5233, 0.7171], ["Zr", 0.5785, 0.2049, 0.4519], ["Ga", 0.9803, 0.8203, 0.4526], ["O", 0.7579, 0.3473, 0.4055], ["Ga", 0.1933, 0.7804, 0.3675], ["O", 0.124, 0.6853, 0.7909], ["Ga", 0.339, 0.8277, 0.2698], ["O", 0.7064, 0.3355, 0.5141], ["Ga", 0.6229, 0.9055, 0.4801], ["Ga", 0.1741, 0.7045, 0.7171], ["O", 0.7888, 0.7714, 0.3143], ["O", 0.9077, 0.3324, 0.3105], ["O", 0.9211, 0.2401, 0.5722], ["O", 0.4667, 0.324, 0.7195], ["Ga", 0.8594, 0.0395, 0.5736], ["O", 0.3665, 0.7737, 0.3814], ["O", 0.7909, 0.8286, 0.7223], ["Ga", 0.2044, 0.442, 0.5041], ["Ga", 0.4088, 0.1496, 0.3304], ["O", 0.4398, 0.8068, 0.633], ["O", 0.9346, 0.2325, 0.4079], ["O", 0.53, 0.1184, 0.6877], ["Ga", 0.9443, 0.4098, 0.4201], ["O", 0.906, 0.5024, 0.5794], ["O", 0.7187, 0.5069, 0.6888], ["O", 0.6358, 0.537, 0.5709], ["O", 0.8781, 0.7465, 0.6339], ["Ga", 0.4797, 0.741, 0.6939], ["Ga", 0.6946, 0.6971, 0.6119], ["O", 0.3804, 0.9623, 0.3242], ["O", 0.5042, 0.6152, 0.3494], ["O", 0.1137, 0.2356, 0.501], ["Ga", 0.0326, 0.584, 0.5262], ["Zr", 0.9126, 0.5738, 0.653], ["O", 0.3206, 0.9628, 0.6018], ["Ga", 0.4485, 0.1306, 0.5684], ["O", 0.1761, 0.6882, 0.2976], ["O", 0.8628, 0.4204, 0.8346], ["O", 0.5648, 0.2936, 0.2989], ["O", 0.1951, 0.4506, 0.3429], ["O", 0.201, 0.7501, 0.5317], ["Ga", 0.7272, 0.5173, 0.5114], ["Ga", 0.0363, 0.2559, 0.7348], ["O", 0.8267, 0.1623, 0.7395], ["O", 0.4954, 0.8581, 0.5304], ["O", 0.8254, 0.9813, 0.8223], ["O", 0.4456, 0.7325, 0.2598], ["Ga", 0.2916, 0.4976, 0.7583], ["Ga", 0.9675, 0.1273, 0.4552], ["O", 0.0445, 0.4626, 0.4792], ["O", 0.066, 0.844, 0.3377], ["Ga", 0.773, 0.9715, 0.7541], ["O", 0.5814, 0.4342, 0.8081], ["O", 0.5166, 0.1326, 0.7981], ["Ga", 0.6863, 0.7604, 0.3782], ["O", 0.419, 0.0618, 0.4992], ["O", 0.0076, 0.2967, 0.6682], ["O", 0.0058, 0.0696, 0.744], ["O", 0.3155, 0.5054, 0.4423], ["O", 0.4818, 0.2791, 0.6198], ["O", 0.6145, 0.5892, 0.2474], ["O", 0.0042, 0.129, 0.3191], ["Ga", 0.7343, 0.3236, 0.3333], ["O", 0.21, 0.0747, 0.6759], ["O", 0.0506, 0.1719, 0.8836], ["O", 0.1336, 0.6988, 0.644], ["O", 0.3712, 0.9152, 0.2096], ["O", 0.2431, 0.1553, 0.3302], ["O", 0.5999, 0.7433, 0.4458], ["O", 0.5945, 0.0287, 0.4359], ["O", 0.271, 0.3481, 0.6196], ["O", 0.0302, 0.8812, 0.8398], ["Ga", 0.1888, 0.2897, 0.3103], ["Ga", 0.0148, 0.7695, 0.7869], ["O", 0.8169, 0.0226, 0.4989], ["O", 0.7515, 0.027, 0.6375], ["O", 0.6718, 0.1264, 0.3323], ["O", 0.9124, 0.6483, 0.4946], ["Ga", 0.7555, 0.4983, 0.8323], ["O", 0.2697, 0.1811, 0.8111], ["Ga", 0.3075, 0.2702, 0.6775], ["Ga", 0.8083, 0.1925, 0.6706], ["Ga", 0.3433, 0.5946, 0.3815], ["O", 0.8279, 0.7191, 0.4059], ["Ga", 0.3352, 0.0093, 0.6698], ["O", 0.7104, 0.8447, 0.5745], ["O", 0.2307, 0.3308, 0.7256], ["Ga", 0.5013, 0.0135, 0.7493], ["O", 0.5695, 0.6459, 0.6679], ["Ga", 0.4301, 0.3932, 0.5754], ["O", 0.1055, 0.4018, 0.7865], ["O", 0.7069, 0.9357, 0.3651], ["Ga", 0.2778, 0.7669, 0.5962], ["O", 0.5782, 0.898, 0.7391], ["Ga", 0.6002, 0.3121, 0.6751], ["Zr", 0.9857, 0.9282, 0.6792], ["O", 0.3123, 0.3951, 0.262], ["Zr", 0.0706, 0.0733, 0.8241], ["Ga", 0.4488, 0.252, 0.7889], ["Ga", 0.8855, 0.6851, 0.3423], ["Ga", 0.5435, 0.9589, 0.3684], ["Ga", 0.7841, 0.2955, 0.5719], ["O", 0.1585, 0.8376, 0.4309], ["O", 0.5857, 0.461, 0.4641], ["Ga", 0.0659, 0.5028, 0.3185], ["O", 0.7257, 0.4006, 0.2038], ["Ga", 0.0653, 0.0111, 0.3517], ["O", 0.3905, 0.5011, 0.5314], ["O", 0.6142, 0.1203, 0.578], ["Ga", 0.1023, 0.3556, 0.608], ["Ga", 0.9988, 0.4896, 0.7875], ["Ga", 0.5875, 0.9314, 0.5915], ["O", 0.165, 0.5107, 0.5668], ["O", 0.0364, 0.5759, 0.3795], ["O", 0.0976, 0.9441, 0.5082], ["O", 0.3183, 0.8935, 0.7231], ["O", 0.8085, 0.5179, 0.3087], ["O", 0.4555, 0.1772, 0.3971], ["O", 0.8161, 0.6413, 0.8875], ["O", 0.8232, 0.6463, 0.7852], ["Zr", 0.6488, 0.6004, 0.7399], ["Ga", 0.1488, 0.1108, 0.5424], ["Ga", 0.4578, 0.5655, 0.2791], ["Ga", 0.8458, 0.1361, 0.3449], ["O", 0.3395, 0.2145, 0.5428], ["O", 0.0028, 0.9997, 0.4187], ["O", 0.7724, 0.3302, 0.6471], ["O", 0.4801, 0.601, 0.7672], ["Ga", 0.2467, 0.9088, 0.4931], ["O", 0.2927, 0.628, 0.7133], ["O", 0.0233, 0.0517, 0.5986], ["O", 0.0423, 0.8102, 0.717], ["Ga", 0.6634, 0.4576, 0.2571], ["H", 0.402, 0.0141, 0.2123], ["H", 0.5019, 0.7732, 0.2293], ["H", 0.7298, 0.7199, 0.2841], ["H", 0.7622, 0.3414, 0.215], ["H", 0.8868, 0.736, 0.8741], ["H", 0.1181, 0.2628, 0.8968], ["H", 0.8562, 0.6238, 0.9183], ["H", 0.7913, 0.0247, 0.846]]}, "definitions": "The barrier for holes is the channel's valence edge less the insulator's, and that for electrons is the insulator's conduction edge less the channel's. By our own rule, the glass's valence edge passes over one filled level for every 20 anions, which in oxides usually puts it 0.2 to 0.7 eV under the highest, and with nitrogen can put it further. Its conduction edge passes over up to as many empty levels that are spread over fewer than ten atoms.", "run_times": ["r²SCAN and HSE06 on the channel in our DFT code, 2 runs (3 to 12 atoms): 22 to 28 s each on 16 vCPUs (AMD EPYC, Intel Xeon).", "melt, quench and vibrations of the glass with PET-MAD, 6 runs (120 atoms): 2,066 to 2,532 s each on 4 vCPUs (AMD EPYC).", "r²SCAN relaxation of the glass in our DFT code, 6 runs (120 atoms): 149 to 357 s each on 16 vCPUs (AMD EPYC, Intel Xeon).", "levels of the glass in our DFT code, once with HSE06 and twice with dielectric-dependent PBE0, 6 runs (120 atoms): 392 to 522 s each on 16 vCPUs (AMD EPYC).", "melt and quench of the film with PET-MAD, 16 runs (142 atoms): 2,165 to 2,818 s each on 4 vCPUs (AMD EPYC).", "relaxation of the sheet on the film with PET-MAD and D3, 16 runs (178 atoms): 409 to 990 s each on 4 vCPUs (AMD EPYC).", "r²SCAN+rVV10 relaxation of the stack in our DFT code, 16 runs (178 atoms): 64 to 151 s each on 16 vCPUs (AMD EPYC, Intel Xeon)."]}